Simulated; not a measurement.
{"step": "C2H6* → 2 CH3*", "face": "RuAl(100)", "about": "Part of a network of reactions for the thermal atomic layer deposition of RuAl on itself. The slab was cut from the crystal at rev-vdW-DF2's lattice (a = 2.993 Å), and is 8.8 Å thick, with its lowest 57% of atoms held and Al outermost. In rev-vdW-DF2 it had the lowest surface energy of 8 endings of 5 low-index faces that aren't polar, each in its smallest cell, at chemical potentials midway between those of the film's equilibria with its two neighbouring solids. In rev-vdW-DF2's tests of this slab with Cl, CO and an adatom, a finer k-mesh than the energies' moved an energy of adsorption by up to 0.02 eV (0.9%), a wider cell (where the site was the same) by 0.02 eV (0.9%), and more held layers by 0.02 eV (1.2%), where the percentages are of those energies' mean size.", "method": "Plane-wave PAW DFT in our DFT code. rev-vdW-DF2 made the structures and vibrations, from starts that learned potentials proposed, and r²SCAN+rVV10, optB88-vdW and RPBE are single points on those structures. optB88-vdW is close kin to rev-vdW-DF2, so their agreement shows little, and RPBE has no dispersion, so it binds large fragments too weakly. A star marks what is adsorbed. Each fragment is alone in its cell on a clean face, where a film that grows is crowded and rough. Energies are electronic, with no zero-point energy unless they say so. The slab is Al48Ru36, with its lowest 48 atoms held, in a cell of 1.07 nm² by 27.5 Å, with a dipole correction. Its k-mesh is 2×2 shifted for structures and 3×3 for energies, which are extrapolated from a Gaussian smearing of 0.2 eV. Each energy had a search for lower electronic states. rev-vdW-DF2's also tested for a magnet, and the other methods have spin only where it found one. Wavenumbers are with the slab held still, so by the reduced mass the stretch of a bond to one of its atoms is too low, by up to about half where that atom is much the lighter. Reactants and products are each at their lowest found, and apart, from runs that aren't among those timed here. Free molecules and solids were relaxed in rev-vdW-DF2 too, in cells and meshes of their own, and each method has one cutoff for them and the slab. Atoms count as bonded within 1.22 times the sum of their covalent radii plus 0.1 Å, and hollows of different stacking aren't told apart.", "search": "The learned potential PET-MAD began 18 scans and 40 guesses with the bonds half made, and refined the lowest, which it also tried at 24 other places. Another learned potential climbed from 32 copies of the lowest tops. DFT tried 1 of the lowest paths, and a lower one may exist. Moves between sites and conformers are taken to be faster than the step. One calculator jumped between all these structures, which is the likely cause of any warning on its trajectory's energy.", "known_errors": ["Against 15 barriers of small molecules on Ru, Rh, Ir and NiAl, derived from measurements (three are those of functionals that match molecular beams, one of them RPBE), the mean absolute error was 0.41 eV (46% of the mean size) in rev-vdW-DF2, 0.50 (55%) in r²SCAN+rVV10, 0.35 (39%) in optB88-vdW and 0.16 (18%) in RPBE. On average rev-vdW-DF2 put the 7 from the gas 0.56 eV (77%) too low, the 5 splittings on the surface 0.29 eV (31%) too low and the 3 recombinations 0.28 eV (22%) too high. In rev-vdW-DF2, 29 differences between them of over 0.2 eV (0.87 on average) were 58% off, and 86% had the right sign. So rev-vdW-DF2 missed our pass mark (0.2 eV and 25%, with differences under 50% off and 85% right in sign). RPBE met it. Trends between faces are barely tested. No measured case had a halogen, a precursor or a large ligand, or was on Mo or a silicide.", "A random 162 steps were searched again on PET-MAD alone, about three times as hard and from another seed. In rev-vdW-DF2 its top was over 0.1 eV lower (about 14% of a typical barrier) in 24, and that much higher in 11. Only 10 of the lower ones were converged saddles that lead to the products, and those were at most 0.5 eV lower.", "As a test of the program alone, VASP made r²SCAN+rVV10 single points on the same structures for 1099 steps of smaller fragments without spin. Its barriers differed from our DFT code's by a mean 0.004 eV (0.6% of their mean size), and by at most 0.03."], "outcome": "The top is a saddle that was converged on DFT's forces, with a negative curvature along its mode. DFT relaxations from its two sides gave the structures before and after it. Those could stop at 0.05 eV/Å, so either may be a shelf and no true minimum.", "top_above_the_reactants_eV": {"rev-vdW-DF2": 2.45, "r²SCAN+rVV10": 2.54, "optB88-vdW": 2.41, "RPBE": 2.44, "range": "0.13 eV, 5% of their mean size (0.13 eV without RPBE)"}, "top_above_the_free_molecule_eV": {"rev-vdW-DF2": 2.25, "r²SCAN+rVV10": 2.32, "optB88-vdW": 2.16, "RPBE": 2.52, "range": "0.36 eV, 16% of their mean size (0.16 eV without RPBE)", "signs": "agree"}, "reaction_energy_eV": {"rev-vdW-DF2": -0.29, "r²SCAN+rVV10": -0.14, "optB88-vdW": -0.4, "RPBE": -0.23, "range": "0.26 eV, 98% of their mean size (0.26 eV without RPBE)", "signs": "agree"}, "rates": {"about": "By transition-state theory, at kT/h over the highest in free energy of the top and the two sides, with no tunnelling, diffusion or count of equivalent paths. Where two fragments meet, a constant is per site, and is to be multiplied by both coverages. The adsorbate's atoms vibrate harmonically on a rigid slab, with imaginary modes and those under 50 cm⁻¹ raised to that, which understates the entropy of what is loosely bound.", "°C": [200, 300, 400], "forward": {"rev-vdW-DF2_zero_point_change_to_the_top_eV": -0.17, "rev-vdW-DF2_prefactor_over_the_top_at_300_°C_per_s": "4.0e+12", "log10_rate_constant_per_s": {"rev-vdW-DF2": [-11.8, -7.4, -4.3], "r²SCAN+rVV10": [-12.7, -8.2, -5.0], "optB88-vdW": [-11.3, -7.0, -4.0], "RPBE": [-11.7, -7.3, -4.2], "range": [1.4, 1.2, 1.0], "range_without_RPBE": [1.4, 1.2, 1.0]}}, "backward": {"rev-vdW-DF2_zero_point_change_to_the_top_eV": -0.03, "rev-vdW-DF2_prefactor_over_the_top_at_300_°C_per_s": "1.5e+13", "log10_rate_constant_per_s": {"rev-vdW-DF2": [-15.8, -10.7, -7.1], "r²SCAN+rVV10": [-15.1, -10.1, -6.6], "optB88-vdW": [-16.5, -11.3, -7.6], "RPBE": [-15.0, -10.0, -6.5], "range": [1.5, 1.3, 1.1], "range_without_RPBE": [1.4, 1.2, 1.0]}}, "from_the_gas": {"about": "Of an ideal gas that is trapped at every collision, and then either leaves or takes this step, on 15 sites a nm².", "collisions_per_site_and_s_at_10_Pa": [15000.0, 13000.0, 12000.0], "log10_chance_per_collision": {"rev-vdW-DF2": [-23.7, -19.5, -16.5], "r²SCAN+rVV10": [-24.5, -20.2, -17.1], "optB88-vdW": [-22.7, -18.7, -15.8], "RPBE": [-26.6, -21.9, -18.5], "range": [3.9, 3.2, 2.7], "range_without_RPBE": [1.8, 1.5, 1.3]}}}, "in_rev-vdW-DF2": {"apart": {"C2H6*": "no bond to the slab", "CH3*": "C to 1 Al"}, "along_the_path": {"before": {"eV_against_the_top_on_the_structures_mesh": -2.38, "parting_C1–C5_Å": 1.53, "bonded": "no bond to the slab"}, "top": {"eV_against_the_top_on_the_structures_mesh": 0.0, "parting_C1–C5_Å": 2.35, "bonded": "C to 1 Al"}, "after": {"eV_against_the_top_on_the_structures_mesh": -2.61, "parting_C1–C5_Å": 3.43, "bonded": "C to 1 Al (×2)"}}, "at_the_top": {"bonds_to_the_slab_Å": {"C5–Al(s)": [2.17]}, "own_bonds_Å": {"C1–H2": 1.09, "C1–H3": 1.09, "C1–H4": 1.09, "C5–H6": 1.09, "C5–H7": 1.09, "C5–H8": 1.09}, "bader_charge_e": -0.5, "bader_charges_e": {"C1": -0.08, "H2": 0.02, "H3": 0.02, "H4": 0.02, "C5": -0.55, "H6": 0.02, "H7": 0.02, "H8": 0.02}, "work_function_eV": {"clean": 3.36, "with_it": 3.46}, "moment_of_the_cell_μB": 0.53, "largest_move_of_a_slab_atom_Å": 0.23, "wavenumbers_cm-1": "618i 25 42 58 142 145 149 203 521 523 759 771 772 846 1341 1350 1377 1378 2969 3016 3119 3122 3178 3179", "structure_Å": "C1 0.00 0.00 4.74; H2 -0.82 -0.70 4.90; H3 1.01 -0.37 4.92; H4 -0.19 1.05 4.95; C5 0.01 0.07 2.39; H6 0.20 -0.99 2.58; H7 0.82 0.75 2.62; H8 -1.00 0.42 2.61; Al(s) 0.01 0.09 0.23"}}, "notes": ["No barrier was sought between the gas and its adsorbed state."], "run_times": ["a search for a fragment's poses with the learned potential PET-MAD (92 atoms): 190 s on 16 vCPUs (AMD EPYC).", "a search for a step's saddles with the learned potential PET-MAD (92 atoms): 1,617 s on 16 vCPUs (AMD EPYC).", "rev-vdW-DF2 search for a saddle and its ends in our DFT code, with the learned potential PET-MAD choosing the steps, 2 runs (92 atoms): 434 to 1,318 s each on 16 vCPUs (AMD EPYC).", "rev-vdW-DF2 relaxation of a slab in our DFT code (84 atoms): 28 s on 16 vCPUs (AMD EPYC).", "rev-vdW-DF2 single point on a slab in our DFT code, with a search for lower electronic states, 4 runs (84 to 92 atoms): 16 to 483 s each on 16 vCPUs (AMD EPYC).", "r²SCAN+rVV10 single point on a slab in our DFT code, with a search for lower electronic states, 3 runs (84 to 92 atoms): 105 to 376 s each on 16 vCPUs (AMD EPYC).", "optB88-vdW single point on a slab in our DFT code, with a search for lower electronic states, 3 runs (84 to 92 atoms): 30 to 365 s each on 16 vCPUs (AMD EPYC).", "RPBE single point on a slab in our DFT code, with a search for lower electronic states, 3 runs (84 to 92 atoms): 25 to 250 s each on 16 vCPUs (AMD EPYC).", "searches for saddles and their ends with a learned potential, and not DFT (92 atoms): 10 s on one shared H100.", "rev-vdW-DF2 force constants of an adsorbate by finite differences in our DFT code, 4 runs (92 atoms): 353 to 859 s each on 16 vCPUs (AMD EPYC)."]}